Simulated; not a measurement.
{"material": "amorphous Ge₂₈Sn₁₄Se₅₈", "family": "selector and phase-change alloys", "design": {"base": "Se", "second": "Sn", "second_percent": 14, "third": "Ge", "third_percent": 28, "fourth": null, "fourth_percent": 0}, "nominal_atomic_percent": {"Ge": 28.0, "Se": 58.0, "Sn": 14.0}, "method": "One cell of this glass, which learned potentials quenched from the melt and DFT then relaxed. One cell's values scatter about the glass's. The melts were cooled under a load, which was chosen to bring six trial glasses near their measured densities. So fast a quench leaves more disorder than a real glass has, and the composition may really crystallise or unmix. VASP then calculated the cells in r²SCAN+rVV10 at one k-point, without spin. A cell counts as relaxed if no force is over 0.15 eV/Å. A learned potential proposes how the ions follow a strain or a field, and directions in which it slides are pinned. That can leave one cell's modulus a fifth too high. The moduli are Voigt's averages, an upper bound. Neighbours are counted within 0.4 Å of the sum of their covalent radii but not across four-membered rings, and their means are over the atoms. The mean bond length averages each kind of bond's median. The formation energy is from the elements' crystals and molecules, whose runs had their own cutoff and k-meshes, with no correction. The electrons' responses are plain r²SCAN's. The spectrum is of independent electrons on a finer mesh, with the empty bands raised by HSE06's shift. Tauc's line is fitted where α is 100,000 to 400,000 per cm. The index is at 1550 nm, from that spectrum alone. The index leaves out the defects' absorption, below the Tauc gap or under 0.25 eV in r²SCAN. A nearly gapless cell's index can be a fifth from the others'.", "check_against_measurements": {"summary": "Against measurements on chalcogenide films and glasses, this method's mean error, and its root-mean-square error in a change, were: density 3% low and 4% (32 cases, and 1 with no value); Young's modulus 14% low and 20% (32 cases); index 7% high and 11% (18 cases); dielectric constant κ 4% high and 24% (8 cases, and 2 with no value); Tauc gap 22% low and 29% (27 cases). Over amorphous materials of all sorts, they were 1% high and 2% for 50 bond lengths, and 1% high and 13% for 53 coordination numbers. Between like materials the Tauc gap did no better than predicting no change. There were too few cases to judge dielectric constant κ. No formation energy or thermal conductivity was compared.", "properties": {"density": {"bar": "met", "least_change_taken_as_resolved": "10%"}, "Young's modulus": {"bar": "missed, with an error in a change of 20%, against a bar of 13% and 44% for predicting no change", "least_change_taken_as_resolved": "22%"}, "refractive index": {"bar": "missed, with an error in a change of 11%, against a bar of 3.5% and 22% for predicting no change", "least_change_taken_as_resolved": "13%"}, "mean bond length": {"bar": "missed, with an error in a change of 2.7% among films, against a bar of 2% and 22% for predicting no change", "least_change_taken_as_resolved": "4%"}, "mean coordination number": {"bar": "missed, with an error in a change of 13% (15% among films), against a bar of 10% and 69% for predicting no change", "least_change_taken_as_resolved": "17%"}}, "failed": {"Tauc gap, between like materials": "an error in a change of 29%, against a bar of 9% and 24% for predicting no change"}}, "atoms_in_the_cell": {"Ge": 28, "Se": 58, "Sn": 14}, "density_g_per_cm3": 4.828, "youngs_modulus_gpa": 18.827, "mean_coordination": 2.82, "mean_bond_length_angstrom": 2.53, "formation_energy_ev_per_atom": -0.248, "bulk_modulus_gpa": 19.29, "shear_modulus_gpa": 7.039, "failures": [], "structure_from_the_learned_potential": {"cubic_cell_side_angstrom": 14.064, "positions_angstrom": {"Ge": [[4.835, 13.161, 1.471], [10.616, 2.774, 3.827], [3.006, 6.269, 13.27], [2.577, 2.667, 0.551], [8.863, 7.081, 7.592], [9.326, 7.453, 13.463], [8.417, 3.403, 11.354], [7.814, 4.404, 4.966], [9.637, 10.776, 14.006], [3.074, 13.296, 9.876], [13.712, 3.503, 7.677], [10.03, 1.178, 13.843], [8.414, 10.674, 7.325], [9.144, 5.05, 1.632], [4.664, 2.246, 3.479], [3.927, 8.805, 3.79], [3.903, 4.938, 9.17], [11.06, 1.508, 10.76], [12.664, 3.839, 1.782], [2.71, 12.47, 13.397], [11.539, 13.318, 1.937], [1.329, 6.047, 1.683], [12.216, 7.505, 2.398], [12.766, 11.475, 4.53], [0.587, 6.259, 9.727], [13.155, 0.528, 5.367], [13.71, 13.691, 8.992], [11.288, 5.939, 9.333]], "Se": [[11.935, 8.159, 8.597], [12.528, 0.897, 0.653], [9.829, 11.683, 8.935], [13.545, 11.571, 9.917], [7.368, 8.891, 8.522], [10.821, 3.207, 12.396], [2.198, 4.81, 10.815], [2.444, 13.225, 1.574], [3.793, 8.559, 1.471], [13.623, 9.173, 4.613], [13.796, 2.751, 5.257], [13.957, 7.852, 0.627], [0.875, 8.481, 10.446], [0.477, 4.163, 0.137], [4.891, 7.698, 12.298], [13.513, 5.559, 3.433], [4.23, 11.156, 9.956], [3.137, 10.828, 4.765], [9.023, 8.987, 1.378], [1.978, 0.051, 11.856], [13.387, 1.563, 10.372], [10.537, 13.515, 11.756], [5.806, 1.264, 1.61], [0.655, 13.035, 4.648], [4.147, 7.2, 8.4], [9.064, 6.127, 9.969], [11.977, 13.941, 7.353], [9.304, 12.769, 1.261], [11.307, 4.395, 7.515], [2.496, 2.955, 3.05], [12.851, 5.352, 10.975], [5.959, 11.584, 2.77], [6.052, 8.386, 4.734], [5.862, 4.39, 3.535], [7.156, 5.246, 7.076], [9.703, 10.009, 5.53], [2.36, 7.207, 4.569], [7.319, 1.437, 12.635], [11.611, 10.116, 12.881], [4.358, 4.442, 0.008], [8.984, 2.727, 1.898], [11.153, 5.841, 0.575], [9.243, 1.925, 9.296], [9.244, 5.974, 3.866], [3.433, 3.534, 7.334], [7.573, 5.835, 0.081], [6.635, 12.174, 6.797], [5.874, 4.184, 10.218], [5.085, 12.339, 13.272], [12.54, 11.215, 2.083], [0.624, 5.94, 7.335], [5.074, 0.457, 9.61], [11.004, 0.187, 4.119], [8.754, 2.338, 5.487], [4.876, 0.729, 5.277], [1.519, 10.509, 13.043], [1.782, 13.876, 7.976], [7.989, 10.901, 12.297]], "Sn": [[12.151, 6.826, 6.183], [7.207, 13.565, 4.376], [6.152, 9.741, 0.383], [9.738, 9.371, 10.69], [11.784, 10.814, 7.152], [7.915, 13.702, 10.623], [4.772, 2.323, 11.935], [13.208, 12.395, 12.481], [1.293, 9.978, 1.715], [3.417, 8.719, 10.482], [4.986, 9.954, 6.819], [1.582, 9.135, 6.378], [4.649, 5.967, 5.754], [5.852, 2.361, 7.71]]}}, "structure_relaxed_by_dft": {"cubic_cell_side_angstrom": 14.172, "positions_angstrom": {"Ge": [[4.994, 13.096, 1.565], [10.708, 2.766, 3.983], [3.677, 6.612, 13.559], [2.771, 2.701, 0.564], [8.76, 7.268, 7.571], [9.736, 7.302, 13.674], [8.288, 3.405, 11.36], [7.817, 4.35, 5.051], [9.969, 10.684, 14.135], [3.024, 13.421, 9.999], [13.621, 3.522, 7.711], [9.949, 1.171, 13.983], [8.399, 10.91, 7.455], [9.312, 4.971, 1.814], [4.787, 2.193, 3.499], [4.093, 9.021, 3.877], [3.759, 5.159, 9.17], [10.954, 1.447, 10.916], [13.101, 3.754, 2.033], [2.831, 12.45, 13.551], [11.673, 13.503, 1.874], [1.59, 6.029, 1.499], [12.521, 7.375, 2.409], [12.871, 11.54, 4.432], [0.411, 6.429, 9.679], [13.276, 0.531, 5.421], [13.713, 13.951, 9.107], [11.199, 6.019, 9.194]], "Se": [[11.647, 8.148, 8.148], [12.435, 1.032, 0.498], [9.921, 11.837, 9.024], [13.463, 11.801, 9.946], [7.39, 9.108, 8.682], [10.634, 3.216, 12.487], [2.08, 5.152, 10.857], [2.583, 13.094, 1.654], [3.929, 8.823, 1.504], [13.684, 9.228, 4.577], [14.022, 2.725, 5.309], [14.15, 7.757, 0.514], [0.421, 8.726, 9.979], [0.613, 4.08, 0.152], [5.679, 7.667, 12.529], [14.057, 5.593, 3.443], [3.782, 11.209, 9.762], [3.223, 10.987, 4.904], [9.62, 8.878, 1.447], [2.006, 14.132, 12.085], [13.282, 1.612, 10.578], [10.419, 13.58, 11.936], [5.855, 1.158, 1.61], [0.645, 13.045, 4.915], [3.991, 7.374, 8.397], [9.001, 6.235, 9.927], [12.011, 0.066, 7.415], [9.487, 12.672, 1.289], [11.203, 4.418, 7.411], [2.625, 2.97, 3.052], [12.747, 5.443, 10.854], [6.147, 11.666, 2.956], [6.138, 8.482, 4.944], [5.945, 4.332, 3.544], [7.099, 5.225, 7.13], [9.622, 10.421, 5.546], [2.442, 7.418, 4.461], [7.153, 1.528, 12.647], [11.841, 10.111, 12.802], [4.578, 4.441, 14.113], [9.101, 2.644, 2.033], [11.418, 5.541, 0.785], [9.164, 1.828, 9.379], [9.332, 5.926, 4.044], [3.371, 3.655, 7.373], [7.811, 5.893, 0.278], [6.589, 12.395, 7.042], [5.737, 4.362, 10.233], [5.203, 12.249, 13.451], [13.064, 11.635, 1.925], [0.508, 5.886, 7.298], [4.998, 0.523, 9.613], [11.143, 0.186, 4.12], [8.804, 2.304, 5.606], [4.914, 0.769, 5.35], [1.516, 10.536, 13.14], [1.702, 0.269, 8.287], [8.209, 10.697, 12.513]], "Sn": [[12.296, 6.667, 5.921], [7.249, 13.634, 4.58], [6.462, 9.345, 0.276], [9.898, 9.451, 10.663], [11.786, 11.137, 7.069], [7.78, 13.81, 10.718], [4.639, 2.394, 11.853], [13.318, 12.448, 12.594], [1.333, 9.818, 1.737], [2.92, 8.86, 10.973], [5.003, 10.066, 7.046], [1.555, 9.213, 6.366], [4.622, 6.105, 5.873], [5.82, 2.591, 7.834]]}}, "run_times": ["melt and quench on a learned NEP in LAMMPS, and an anneal on PET-MAD-S 1.6, 6 runs (100 atoms): 1,103 to 1,132 s each on 4 vCPUs (AMD EPYC).", "r²SCAN+rVV10 relaxation in VASP, 6 runs (100 atoms): 731 to 1,751 s each on 16 vCPUs (AMD EPYC, Intel Xeon).", "r²SCAN response to a field in VASP, 4 runs (100 atoms): 1,028 to 2,477 s each on 16 vCPUs (AMD EPYC, Intel Xeon).", "r²SCAN+rVV10 force constants in VASP, 4 runs (100 atoms): 454 to 508 s each on 16 vCPUs (AMD EPYC, Intel Xeon).", "r²SCAN+rVV10 elastic constants in VASP, 6 runs (100 atoms): 816 to 1,451 s each on 16 vCPUs (AMD EPYC, Intel Xeon).", "HSE06 levels in VASP, 4 runs (100 atoms): 205 to 284 s each on 16 vCPUs (AMD EPYC, Intel Xeon).", "r²SCAN optical spectrum in VASP, 4 runs (100 atoms): 375 to 715 s each on 16 vCPUs (AMD EPYC, Intel Xeon)."]}